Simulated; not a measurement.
{"film": "amorphous In–Ga oxide (In:Ga = 1:5)", "defect": "one added H", "method": "Plane-wave PAW DFT in VASP 6.6.1, with the potentials In_d, Ga_d_GW, Zn, O and H, at 450 eV, in a periodic amorphous cell of about 72 metal atoms, made self-consistent at the one k-point (¼, ¼, ¼). Each run begins with a rough one in PBEsol, which in a charged cell gives a BRMIX warning, as it starts from neutral atoms. Every run is a single point at a structure that r²SCAN relaxed in our DFT code, in a cell that a learned potential had quenched. A defect's structure is a minimum from a search about one site. It needn't be the lowest there, nor its charge the stable one. The cell has one defect for about 100 O, and a uniform background cancels any charge. Its O are matched to the perfect film's by the least movement, which also names any vacant site, and a distance from the defect is from the nearest of that site and its H. r²SCAN and LAK are meta-GGAs, and HSE06 is a screened hybrid. A shift is a core electron's binding energy, as XPS sees it, less its element's mean in the perfect cell. An initial-state shift has no hole, and is that of the depth of r²SCAN's 1s level, for the metals too. A shift with the hole comes from the cost in total energy of taking an electron from one atom's O 1s, In 3d, Ga 2p or Zn 2p shell and out of the cell, while the valence electrons relax, without spin, and the atoms and the other core electrons are held. That cost less the 1s level's depth is set against its mean over eight O, or two atoms of that metal, drawn at random from the perfect cell, and the difference is added to the initial-state shift. A defect's cell is aligned with the perfect one on the levels of the half of the atoms that lie furthest from the defect. The atoms described are any hydroxyl's O, the nearest metal to any H on metal and, where electrons are trapped, the nearby metal or pair of metals whose spheres gain most s electrons in r²SCAN. Beside an H, those must also match the metals that hold the electrons in our DFT code. If that leaves no O or no metal, the most changed one is added, which is that within 4 Å whose 1s level the defect moves most, up or down. In, Ga and Zn count as bonded to O within 2.65, 2.35 and 2.5 Å, and to H within 2.45, 2.2 and 2.25, and H to O within 1.3. Sites with no such form, which can be most of them, give no value. Two sites that lead to one form count once, and a quantity is over those that have it in all its methods.", "film's_making": "The film is modelled by 8 cubic, periodic and stoichiometric cells of 180 atoms, with no surface and no hydrogen of their own. A learned potential cooled each from a melt, at 10 K/ps from 1,900 to 700 K, at no pressure. r²SCAN relaxed the cells to zero pressure, though a cube keeps a shear stress of about 1 GPa, and aged them: it put a vacancy (neutral, and +2) or a proton at each O, or a hydride beside each metal atom, relaxed, undid that and relaxed again, and kept any form that was over 0.04 eV lower with no O–O or metal–metal bond. A wider search can still find lower ones. A sputtered or ALD film isn't made so, and its structure may differ.", "known_errors": "An initial-state shift can have the wrong sign beside a defect: in our first 450 or so defects, r²SCAN's hole added 0.4 to 1.0 eV at a hydroxyl, and took 0.3 to 1.0 eV from a metal with trapped electrons, 0.2 ± 0.1 from a hydride's metal and 0.1 ± 0.2 from an O beside a vacancy. Beside a charged defect that was alone, with no free carriers, the shifts would be roughly 0.2 eV higher for each positive charge and lower for each negative one, which can be 100% of them, and that isn't added. The few drawn atoms leave the zero of the shifts with a hole unsure by about 0.04 eV, or 8% of a shift of 0.5 eV. In five defects' cells, a cutoff of 600 eV or four k-points moved r²SCAN's shifts by at most 0.01 eV, or 2% of their mean size. Between gases, such shifts were within about 5% of those of PySCF with all electrons, though each metal had only two or three gases. No larger cell was tried, and no second code has repeated a film.", "lab_check": "Against hydroxyls' measured O 1s shifts in eight crystalline hydroxides and oxyhydroxides, r²SCAN's were 14% (0.16 eV) off on average, mostly too small, which passes our bar of 25%. LAK's and HSE06's were 12% off. In amorphous InGaZnO₄, ZnGa₂O₄ and ZnAl₂O₄, seven separations of O 1s from a metal's line, less the same in that metal's own oxide, were 92% (0.23 eV) off in r²SCAN, which misses that bar, though the sources themselves scatter by 0.1 to 0.3 eV. The shifts of metal–metal bonds in GaSe and InSe had the right sign and were 33% too small, but are too few for a test. No shift at a vacancy or a hydride was checked.", "summary_of": "XPS shifts", "density_g/cm³": 5.5, "cells": 8, "the Ga 2p shift of a metal with a share of the trapped electrons at charge −1 (with two electrons trapped on metals), with the hole, in eV": {"values": 35, "how_many_of_those_are_of_a_form_that": {"is of a sort that in HSE06 is almost never as stable as charge +1, except in Ga-rich films with no In": 35, "leaves a lasting rearrangement of the film": 20, "lies over another that a wider search found at its site": 4, "relaxes to another structure in HSE06": 5, "is shallow in r²SCAN, and may ionise in a larger cell": 1}, "mean": {"r²SCAN": -0.51, "LAK": -0.54, "HSE06": -0.56}, "standard_deviation": {"r²SCAN": 0.25, "LAK": 0.27, "HSE06": 0.27}, "most": {"r²SCAN": -0.08, "LAK": -0.06, "HSE06": -0.1}, "mean_by_the_atom's_neighbours,_or_for_a_hydroxyl's_H_by_its_O's": {"3 O (32 values)": {"r²SCAN": -0.52, "LAK": -0.56, "HSE06": -0.57}, "4 O (3 values)": {"r²SCAN": -0.38, "LAK": -0.37, "HSE06": -0.42}}}, "the Ga 2p shift of the most changed metal within 4 Å at charge +1, with the hole, in eV": {"values": 24, "how_many_of_those_are_of_a_form_that": {"leaves a lasting rearrangement of the film": 5, "lies over another that a wider search found at its site": 2}, "mean": {"r²SCAN": 0.17, "LAK": 0.17, "HSE06": 0.17}, "standard_deviation": {"r²SCAN": 0.27, "LAK": 0.28, "HSE06": 0.28}, "least": {"r²SCAN": -0.31, "LAK": -0.29, "HSE06": -0.32}, "most": {"r²SCAN": 0.86, "LAK": 0.92, "HSE06": 0.89}, "mean_by_the_atom's_neighbours,_or_for_a_hydroxyl's_H_by_its_O's": {"4 O (16 values)": {"r²SCAN": 0.18, "LAK": 0.17, "HSE06": 0.19}, "5 O (6 values)": {"r²SCAN": 0.15, "LAK": 0.18, "HSE06": 0.16}}}, "the Ga 2p shift of the nearest metal to an H on metal at charge −1, with the hole, in eV": {"values": 29, "how_many_of_those_are_of_a_form_that": {"is of a sort that usually isn't the lowest at this charge": 29, "leaves a lasting rearrangement of the film": 5, "lies over another that a wider search found at its site": 1}, "mean": {"r²SCAN": -0.3, "LAK": -0.3, "HSE06": -0.33}, "standard_deviation": {"r²SCAN": 0.24, "LAK": 0.24, "HSE06": 0.25}, "least": {"r²SCAN": -0.64, "LAK": -0.65, "HSE06": -0.68}, "most": {"r²SCAN": 0.24, "LAK": 0.24, "HSE06": 0.26}, "mean_by_the_atom's_neighbours,_or_for_a_hydroxyl's_H_by_its_O's": {"3 O and 1 H (14 values)": {"r²SCAN": -0.25, "LAK": -0.26, "HSE06": -0.28}, "4 O and 1 H (11 values)": {"r²SCAN": -0.35, "LAK": -0.35, "HSE06": -0.38}, "5 O and 1 H (4 values)": {"r²SCAN": -0.35, "LAK": -0.32, "HSE06": -0.37}}}, "the In 3d shift of a metal with a share of the trapped electrons at charge −1 (with two electrons trapped on metals), with the hole, in eV": {"values": 23, "how_many_of_those_are_of_a_form_that": {"is of a sort that in HSE06 is almost never as stable as charge +1, except in Ga-rich films with no In": 23, "leaves a lasting rearrangement of the film": 12, "lies over another that a wider search found at its site": 4, "is shallow in r²SCAN, and may ionise in a larger cell": 1}, "mean": {"r²SCAN": -0.44, "LAK": -0.45, "HSE06": -0.49}, "standard_deviation": {"r²SCAN": 0.19, "LAK": 0.2, "HSE06": 0.2}, "least": {"r²SCAN": -0.9, "LAK": -0.89, "HSE06": -0.99}, "most": {"r²SCAN": -0.07, "LAK": -0.08, "HSE06": -0.1}, "mean_by_the_atom's_neighbours,_or_for_a_hydroxyl's_H_by_its_O's": {"3 O (3 values)": {"r²SCAN": -0.46, "LAK": -0.48, "HSE06": -0.5}, "4 O (16 values)": {"r²SCAN": -0.47, "LAK": -0.47, "HSE06": -0.52}, "5 O (4 values)": {"r²SCAN": -0.33, "LAK": -0.34, "HSE06": -0.38}}}, "the In 3d shift of the most changed metal within 4 Å at charge +1, with the hole, in eV": {"values": 8, "how_many_of_those_are_of_a_form_that": {"leaves a lasting rearrangement of the film": 3}, "mean": {"r²SCAN": -0.05, "LAK": -0.05, "HSE06": -0.05}, "standard_deviation": {"r²SCAN": 0.25, "LAK": 0.25, "HSE06": 0.25}, "least": {"r²SCAN": -0.37, "LAK": -0.39, "HSE06": -0.38}, "most": {"r²SCAN": 0.34, "LAK": 0.32, "HSE06": 0.37}, "mean_by_the_atom's_neighbours,_or_for_a_hydroxyl's_H_by_its_O's": {"5 O (3 values)": {"r²SCAN": 0.02, "LAK": 0.01, "HSE06": 0.03}, "6 O (5 values)": {"r²SCAN": -0.1, "LAK": -0.09, "HSE06": -0.1}}}, "the O 1s shift of a hydroxyl's O at charge +1, with the hole, in eV": {"values": 32, "how_many_of_those_are_of_a_form_that": {"leaves a lasting rearrangement of the film": 8, "lies over another that a wider search found at its site": 2}, "mean": {"r²SCAN": 1.3, "HSE06": 1.31}, "standard_deviation": {"r²SCAN": 0.4, "LAK": 0.41, "HSE06": 0.41}, "least": {"r²SCAN": 0.2, "LAK": 0.27, "HSE06": 0.16}, "most": {"r²SCAN": 1.98, "LAK": 2.1, "HSE06": 2.01}, "mean_by_the_atom's_neighbours,_or_for_a_hydroxyl's_H_by_its_O's": {"Ga2 (14 values)": {"LAK": 1.56, "HSE06": 1.46}, "In2Ga (5 values)": {"r²SCAN": 1.35, "LAK": 1.49, "HSE06": 1.36}, "InGa (9 values)": {"r²SCAN": 1.01, "LAK": 1.12, "HSE06": 1.01}, "InGa2 (4 values)": {"r²SCAN": 1.41, "LAK": 1.53, "HSE06": 1.43}}}, "the O 1s shift of a hydroxyl's O at charge −1 (with two electrons trapped on metals), with the hole, in eV": {"values": 33, "how_many_of_those_are_of_a_form_that": {"is of a sort that in HSE06 is almost never as stable as charge +1, except in Ga-rich films with no In": 33, "leaves a lasting rearrangement of the film": 17, "lies over another that a wider search found at its site": 5, "relaxes to another structure in HSE06": 3, "is shallow in r²SCAN, and may ionise in a larger cell": 2}, "mean": {"r²SCAN": 0.83, "LAK": 0.94, "HSE06": 0.82}, "standard_deviation": {"r²SCAN": 0.49, "LAK": 0.5, "HSE06": 0.5}, "least": {"r²SCAN": 0.16, "LAK": 0.23, "HSE06": 0.14}, "most": {"r²SCAN": 1.94, "LAK": 2.08, "HSE06": 1.97}, "mean_by_the_atom's_neighbours,_or_for_a_hydroxyl's_H_by_its_O's": {"Ga2 (11 values)": {"r²SCAN": 0.97, "LAK": 1.08, "HSE06": 0.96}, "Ga3 (4 values)": {"r²SCAN": 1.17, "LAK": 1.28, "HSE06": 1.16}, "InGa (12 values)": {"r²SCAN": 0.62, "LAK": 0.72, "HSE06": 0.61}, "InGa2 (3 values)": {"r²SCAN": 1.3, "HSE06": 1.3}}}, "the O 1s shift of the most changed O within 4 Å at charge −1, with the hole, in eV": {"values": 32, "how_many_of_those_are_of_a_form_that": {"is of a sort that usually isn't the lowest at this charge": 32, "leaves a lasting rearrangement of the film": 7, "lies over another that a wider search found at its site": 1}, "mean": {"r²SCAN": -0.31, "LAK": -0.31, "HSE06": -0.31}, "standard_deviation": {"r²SCAN": 0.4, "LAK": 0.42, "HSE06": 0.41}, "least": {"r²SCAN": -1.2, "LAK": -1.23, "HSE06": -1.23}, "most": {"r²SCAN": 0.54, "LAK": 0.55, "HSE06": 0.54}, "mean_by_the_atom's_neighbours,_or_for_a_hydroxyl's_H_by_its_O's": {"Ga3 (14 values)": {"r²SCAN": -0.16, "LAK": -0.16, "HSE06": -0.16}, "In2Ga (3 values)": {"r²SCAN": -0.5, "LAK": -0.54, "HSE06": -0.5}, "InGa2 (8 values)": {"r²SCAN": -0.43, "LAK": -0.43, "HSE06": -0.43}, "InGa3 (5 values)": {"r²SCAN": -0.22, "LAK": -0.23, "HSE06": -0.22}}}, "the change from the perfect film in the mean initial-state shift of the O other than a hydroxyl's within 4 Å of the defect at charge +1, in eV": {"values": 32, "how_many_of_those_are_of_a_form_that": {"leaves a lasting rearrangement of the film": 8, "lies over another that a wider search found at its site": 2}, "mean": {"r²SCAN": 0.11}, "standard_deviation": {"r²SCAN": 0.08}, "least": {"r²SCAN": -0.06}, "most": {"r²SCAN": 0.24}}, "the change from the perfect film in the mean initial-state shift of the O other than a hydroxyl's within 4 Å of the defect at charge −1 (with two electrons trapped on metals), in eV": {"values": 33, "how_many_of_those_are_of_a_form_that": {"is of a sort that in HSE06 is almost never as stable as charge +1, except in Ga-rich films with no In": 33, "leaves a lasting rearrangement of the film": 17, "lies over another that a wider search found at its site": 5, "relaxes to another structure in HSE06": 3, "is shallow in r²SCAN, and may ionise in a larger cell": 2}, "mean": {"r²SCAN": -0.07}, "standard_deviation": {"r²SCAN": 0.09}, "least": {"r²SCAN": -0.3}, "most": {"r²SCAN": 0.15}}, "the change from the perfect film in the mean initial-state shift of the O within 4 Å of the defect at charge −1, in eV": {"values": 32, "how_many_of_those_are_of_a_form_that": {"is of a sort that usually isn't the lowest at this charge": 32, "leaves a lasting rearrangement of the film": 7, "lies over another that a wider search found at its site": 1}, "mean": {"r²SCAN": -0.11}, "standard_deviation": {"r²SCAN": 0.09}, "least": {"r²SCAN": -0.26}, "most": {"r²SCAN": 0.12}}, "the change from the perfect film in the number of the cell's O other than a hydroxyl's with an initial-state shift of over +0.8 eV at charge +1": {"values": 32, "how_many_of_those_are_of_a_form_that": {"leaves a lasting rearrangement of the film": 8, "lies over another that a wider search found at its site": 2}, "mean": {"r²SCAN": 0.84}, "standard_deviation": {"r²SCAN": 1.22}, "least": {"r²SCAN": -2.0}, "most": {"r²SCAN": 5.0}}, "the change from the perfect film in the number of the cell's O other than a hydroxyl's with an initial-state shift of over +0.8 eV at charge −1 (with two electrons trapped on metals)": {"values": 33, "how_many_of_those_are_of_a_form_that": {"is of a sort that in HSE06 is almost never as stable as charge +1, except in Ga-rich films with no In": 33, "leaves a lasting rearrangement of the film": 17, "lies over another that a wider search found at its site": 5, "relaxes to another structure in HSE06": 3, "is shallow in r²SCAN, and may ionise in a larger cell": 2}, "mean": {"r²SCAN": -0.03}, "standard_deviation": {"r²SCAN": 0.81}, "least": {"r²SCAN": -2.0}, "most": {"r²SCAN": 1.0}}, "the change from the perfect film in the number of the cell's O with an initial-state shift of over +0.8 eV at charge −1": {"values": 32, "how_many_of_those_are_of_a_form_that": {"is of a sort that usually isn't the lowest at this charge": 32, "leaves a lasting rearrangement of the film": 7, "lies over another that a wider search found at its site": 1}, "mean": {"r²SCAN": -0.22}, "standard_deviation": {"r²SCAN": 1.34}, "least": {"r²SCAN": -4.0}, "most": {"r²SCAN": 2.0}}}